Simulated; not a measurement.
{"formula": "Y3ScPd2", "space_group": "Immm", "property": "relaxed structure and formation energy", "method": {"name": "r²SCAN", "program": "dft", "known_error": "On alloys and other crystals with few anions or none in our tests, it missed measured formation enthalpies by 0.05 eV per atom and volumes by 1.5% on average. Its competing phases and elements may have used any of our builds. Put on one zero, their energies agreed within 0.13 meV per atom in nine of ten, but about one magnetic run in fifty ended in another state."}, "notes": ["DFT took every step of the relaxation. No distortion of lower symmetry was looked for, except any that an order of spins or orbitals brings, so the crystal may be unstable against one.", "The hull is built from a list of measured and predicted phases of these elements, in the same method. Most of those were relaxed by a learned potential and then loosely by DFT, which in a few left the potential's cell as it was.", "In our tests the cohesive energies of 22 transition metals missed by 0.4 eV per atom on average, and a compound carries its elements' errors in proportion.", "The states at the Fermi level are averaged over about 0.1 eV.", "A label such as Y1 counts that element's sites, in the structure's order.", "The formation energy is relative to hcp Y (ferromagnetic in r²SCAN, unlike the real metal; the moments lower that metal by about 40 meV per Y atom), hcp Sc (ferromagnetic in r²SCAN, unlike the real metal; the moments lower that metal by about 40 meV per Sc atom) and fcc Pd (ferromagnetic in r²SCAN, unlike the real metal; the moments lower that metal by about 10 meV per Pd atom).", "Our list of phases has no other structure of this formula, so none was compared."], "caution": "Some of these results are doubtful; see the notes after them.", "structure": {"cell": {"a": 4.225, "b": 4.855, "c": 14.442}, "sites": [["Y", "2a", 0, 0, 0], ["Y", "4j", 0.5, 0, 0.1855], ["Sc", "2c", 0.5, 0.5, 0], ["Pd", "4j", 0.5, 0, 0.3764]], "relaxed_in": "r²SCAN", "before_relaxation": {"source": "a calculated one from the Alexandria database", "space_group": "Immm", "cell": {"a": 4.103, "b": 4.876, "c": 14.829}, "sites": [["Y", "2a", 0, 0, 0], ["Y", "4j", 0.5, 0, 0.1839], ["Sc", "2c", 0.5, 0.5, 0], ["Pd", "4j", 0.5, 0, 0.3737]]}}, "values": {"formation_energy_eV_per_atom": -0.539, "energy_above_hull_meV_per_atom": 102, "cohesive_energy_eV_per_atom": 4.64, "band_gap_eV": 0.0, "states_at_fermi_level_per_eV_per_atom": 1.25, "unenhanced_sommerfeld_coefficient_mJ_per_K2_per_mol_of_atoms": 2.94, "density_g_per_cm3": 5.88, "volume_Å3_per_atom": 24.69, "magnetic_order": "none", "dimensions_of_bonding": 3, "is_polar": false, "nearest_neighbours_Å": {"Y–Pd": 2.76, "Sc–Pd": 2.77}, "neighbours": {"Y1": "4 Pd at 3.01 Å, 4 Sc at 3.22 Å and 4 Y at 3.41 Å [distorted cuboctahedron]", "Y2": "5 Pd (1 at 2.76 and 4 at 3.34 Å), 2 Y at 3.41 Å and 2 Sc at 3.61 Å", "Sc": "4 Pd at 2.77 Å and 8 Y (4 at 3.22 and 4 at 3.61 Å) [cuboctahedron]", "Pd": "7 Y (1 at 2.76, 2 at 3.01 and 4 at 3.34 Å) and 2 Sc at 2.77 Å"}, "shortest_distances_of_other_pairs_Å": {"Pd–Pd": 3.57}, "lowest_mixture_of_other_formulas": [{"formula": "YScPd", "space_group": "Pnma", "share_of_atoms": 0.5, "formation_energy_eV_per_atom": -0.655, "structure_is_by_analogy": true}, {"formula": "Y3Pd", "space_group": "Pnma", "share_of_atoms": 0.333, "formation_energy_eV_per_atom": -0.481, "structure_is_from": "the Materials Project"}, {"formula": "YPd", "space_group": "Cmcm", "share_of_atoms": 0.167, "formation_energy_eV_per_atom": -0.921, "structure_is_from": "the Materials Project"}], "energy_above_that_mixture_meV_per_atom": 102, "lower_form_from_a_second_start": {"space_group": "Immm", "cell": {"a": 4.882, "b": 4.021, "c": 14.932}, "sites": [["Y", "2a", 0, 0, 0], ["Y", "4j", 0.5, 0, 0.1812], ["Sc", "2c", 0.5, 0.5, 0], ["Pd", "4j", 0.5, 0, 0.3672]]}}, "notes_on_the_results": {"notes": ["Started from a learned potential's guess instead, DFT relaxes the crystal into another form, with space group Immm and 24.43 Å³ per atom, which is 20 meV per atom lower, and which the energy above the hull doesn't count.", "Neighbours in that form: Y1 has 4 Pd at 2.82 Å, 4 Sc at 3.16 Å and 4 Y at 3.64 Å. Y2 has 5 Pd (1 at 2.78 and 4 at 3.24 Å), 2 Sc at 3.37 Å and 2 Y at 3.64 Å. Sc has 4 Pd at 3.15 Å and 8 Y (4 at 3.16 and 4 at 3.37 Å) [distorted cuboctahedron]. Pd has 7 Y (1 at 2.78, 2 at 2.82 and 4 at 3.24 Å) and 2 Sc at 3.15 Å. The shortest Pd–Pd distance is 3.97 Å.", "The other values and the later notes are of the crystal, and not of that form.", "No lower state came from starting with parallel or opposed spins."]}, "run_times": {"relaxation_and_ground_state": ["The learned potential PET-MAD, first guess at the structure, which DFT may not use (6 atoms): 12 s on 4 vCPUs (Intel Xeon).", "r²SCAN single point, 25 runs (6 atoms): from 6 s (336 k-points, light settings) to 33 s (336 k-points, spin-polarised, light settings) on 4 vCPUs, summing to 8.2 min.", "r²SCAN relaxation, 6 runs (6 atoms): from 7 s (576 k-points, 5 steps) to 22 s (576 k-points, 6 steps) on 16 vCPUs, summing to 1.7 min.", "r²SCAN relaxation, 2 runs (6 atoms, 243 k-points): 14 s (2 steps) and 27 s (6 steps) on 4 vCPUs (Intel Xeon).", "r²SCAN single point with band energies (6 atoms, 288 k-points, bands at 258 k-points): 6 s on 16 vCPUs (AMD EPYC).", "Together these used 65 vCPU-minutes."]}}